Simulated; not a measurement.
{"formula": "BaFe2F8", "space_group": "C2", "property": "effective masses", "method": {"name": "r²SCAN+U without spin–orbit coupling or phonons, as the bare bands' conductivity masses, averaged over each edge's carriers at 300 K", "program": "The DFT code and BoltzTraP2 26.3.1"}, "notes": ["A carrier's mass is the harmonic mean over directions.", "The distance to the next band is the least at one k-point, among the states within 0.1 eV of the edge.", "The moments are held in their order, which a real crystal may have lost at 300 K. Another order, even of nearly the same energy, can halve or double a heavy mass.", "Values are capped at 50 mₑ. A heavier mass is only rough, and the interpolation's noise can make it far too light.", "These masses can depend strongly on the U, and with the same U two codes differed by a quarter in one of our tests. Real carriers in such a crystal may hop as small polarons, which are left out.", "Coordinates of k are in the reciprocal axes of the conventional cell.", "The remaining notes are on the crystal's structure and ground state.", "In our tests on five chlorides and bromides, the gap in r²SCAN with a U was up to 1.5 eV too narrow. We have tested no fluoride, whose gap may be several eV too narrow.", "r²SCAN+U can choose the wrong magnetic order, or give one to a crystal that really has none."], "caution": "Some of these results are doubtful; see the notes after them.", "values": {"electron_mass_mₑ": "over 50", "electron_masses_by_direction_mₑ": {"along c": "over 50", "along b": "over 50", "normal to the bc plane": "over 50"}, "electron_density_of_states_mass_mₑ": 49, "effective_density_of_conduction_states_at_300_K_per_cm3": 8.7e+21, "conduction_bottom_at": "zone-boundary point k = (0.5, 0.5, −0.5)", "distance_to_the_next_conduction_band_of_its_spin_eV": 0.01, "hole_mass_mₑ": 13, "hole_masses_by_direction_mₑ": {"at 2° from the normal to the ab plane": 8.3, "along b": 12, "at 2° from a": 30}, "hole_density_of_states_mass_mₑ": 15, "effective_density_of_valence_states_at_300_K_per_cm3": 1.5e+21, "valence_top_at": "zone-boundary point k = (0.5, 0.5, −0.5)", "distance_to_the_next_valence_band_of_its_spin_eV": 0.24}, "structure": {"cell": {"a": 13.879, "b": 4.686, "c": 4.757, "beta": 98.74}, "sites": [["Ba", "2a", 0, 0, 0], ["Fe", "4c", 0.1948, 0.6517, 0.7176], ["F", "4c", 0.0909, 0.4765, 0.8725], ["F", "4c", 0.099, 0.8903, 0.5159], ["F", "4c", 0.2017, 0.3788, 0.4191], ["F", "4c", 0.2039, 0.933, 0.0372]], "relaxed_in": "r²SCAN+U (U = 2.5 eV on Fe)", "starting_structure": "a guess, made by putting other elements into another crystal's structure, and relaxing or resizing it with learned potentials"}, "ground_state": {"method": "r²SCAN+U", "program": "dft", "energy_above_hull_meV_per_atom": 4, "magnetic_order": "antiferromagnetic"}, "notes_on_the_results": {"notes": ["The conduction band comes within 0.02 eV of its bottom at the zone-boundary point k = (0.5, 0.5, −0.5) too.", "Electrons, whose edge lies at the zone-boundary point k = (0.5, 0.5, −0.5): 90 mₑ along c, 150 along b and 3800 normal to the bc plane, with a harmonic mean of 170. Their band comes within 0.02 eV of that edge at the zone-boundary point k = (0.5, 0.5, −0.5), where the gap counts as direct. Their density-of-states mass, with all bands and valleys, is 49.3 mₑ. At the edge's own wavevector, the next band of its spin lies 0.05 eV higher. Among the states within 0.1 eV of the edge, that vertical distance falls to about 0.01 eV."], "on_the_method": {"known_error": "We have no test on magnets or on bands as narrow as its electrons' and holes', whose masses depend strongly on the functional and the U, and whose real carriers often hop as small polarons."}}, "run_times": {"this_property": ["r²SCAN+U single point with band energies, 4 runs (11 atoms, 240 k-points, spin-polarised): from 38 s (bands at 190 k-points) to 62 s (bands at 320 k-points) on 16 vCPUs (AMD EPYC), summing to 3.5 min.", "BoltzTraP2, band interpolation and Boltzmann transport (11 atoms, 12 bands, 452 irreducible k-points): 7 s on 4 vCPUs (Intel Xeon).", "Together these used 56 vCPU-minutes."]}}